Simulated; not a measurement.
{"material": "amorphous SiO₂/largely crystalline HfO₂ with an oxide layer of 50% B and 50% La", "family": "dipole layers between amorphous silica and largely crystalline hafnia", "design": {"dopant": "B", "codopant": "La", "share": 50}, "added_cations_1e14_per_cm2": {"B": 3.63, "La": 3.63}, "method": "Learned potentials made this structure. NEP89 quenched the two films, and PET-MAD relaxed them, and then, with every mass set to 25 u, melted the middle of the stack at 5000 K, held it at 3200 K for 4.5 ps, cooled it to 1400 K in 9 ps and then to 100 K, and relaxed it. r²SCAN at 500 eV (PAW, Γ point, dipole correction) then relaxed it for up to 12 steps, towards 0.12 eV/Å. Atoms tagged 0 stayed where the potentials put them, and those tagged 2 moved as one body. The undoped stacks' and crystalline oxides' values were calculated beforehand in the DFT code, with the same PAW files. A threshold shift is the vacuum step of a blank, which is the same stack with a layer of HfO₂, less this stack's.", "check_against_measurements": "This method missed its check: for six elements, differences between mean shifts were 0.32 V off, where 0.25 was allowed and predicting no change gives 0.44. That supports a large change's direction, and not its size. The other quantities are unchecked.", "limits": "There is no silicon channel, gate metal or fixed charge, and the layer was put at the interface by hand. The potentials have no explicit long-range electrostatics. PET-MAD's energies favour large dipoles more than r²SCAN's do, so it probably exaggerates differences between layers. The slab's free faces can set its gap. The melt's height is fixed by an assumed volume for each oxide, which the added thickness mostly repeats.", "note": "This is one small glass. Its step scatters from glass to glass by 0.6 to 1.2 V, depending on the layer, so only the mean of many is a prediction. A state's shares are as the DFT code divides it among the atoms, and another division would give other shares.", "zero_of_the_shifts": "The blank only adds HfO₂ to HfO₂, which should shift nothing, yet its vacuum step lies 0.26 ± 0.05 V from that of the stack with no layer, for an unknown cause. So the zero of these shifts is unsure by about that much, and those from the blank were mostly more negative than the measured ones.", "threshold_shift_of_all_cells_V": {"mean": -0.439, "standard_error": 0.071, "cells": 127, "mean_from_the_stack_with_no_layer": -0.179}, "r2SCAN": {"vacuum_step_hafnia_less_silica_eV": -1.211, "slab_gap_eV": 4.117, "highest_filled_state_shares": {"O": 0.96, "Si": 0.0, "Hf": 0.04, "La": 0.0, "B": 0.0}, "lowest_empty_state_shares": {"O": 0.39, "Si": 0.0, "Hf": 0.38, "La": 0.21, "B": 0.01}, "threshold_shift_V": 0.327, "largest_force_left_eV_per_angstrom": 0.28, "dopants": {"B": {"effective_coordination_number": 2.94, "oxygen_bond_angstrom": 1.367, "share_of_its_oxygens_on_Si": 0.27, "share_of_its_oxygens_on_Hf": 0.45}, "La": {"effective_coordination_number": 5.35, "oxygen_bond_angstrom": 2.414, "share_of_its_oxygens_on_Si": 0.58, "share_of_its_oxygens_on_Hf": 0.42}}, "Si_O_Si_bridges": 41, "oxygens_on_one_Si": 15, "O_O_bonds": 0}, "structure_from_the_learned_potentials": {"cell_angstrom": [10.5, 10.5, 29.0], "elements": "O Si O O O O Si O O O Si O O Si O O Si Si Si O O Si O O O Si Si O Si O O O Si O O Si Si O O Si O Si O Si O O O O Si Si O O Si O O Si O O Si O O O O O O O Si O O O Si O O O Hf O O O O O Hf O O Hf O O Hf O O O Hf O O O Hf O O O Hf O Hf O O O O O O O O O O O Hf O O Hf Hf Hf O O Hf O O Hf Hf Hf Hf Hf Hf Hf O O O Hf Hf Hf O O O O O O Hf O O O La O La B O La B O O O O O B O O O B La", "tags": "01001000101100110111010010110011010010011000100000010010000101110110111111221222111211221221211221211122211212222211212222212122211111112111121211111111111111111111", "positions_angstrom": [[7.891, 5.193, 6.324], [9.32, 1.912, 10.617], [6.822, 0.282, 8.054], [1.609, 0.13, 8.005], [2.057, 1.191, 10.184], [0.536, 1.276, 5.883], [8.693, 3.921, 6.988], [8.406, 7.182, 8.026], [3.102, 4.982, 15.241], [0.491, 7.145, 7.918], [8.748, 4.789, 10.077], [7.867, 1.878, 9.833], [2.058, 3.404, 5.374], [9.74, 7.282, 8.964], [9.728, 6.094, 10.086], [5.635, 6.658, 12.372], [4.563, 2.6, 8.263], [0.586, 4.748, 17.497], [3.603, 3.952, 10.668], [7.314, 5.301, 10.65], [5.439, 8.671, 7.757], [8.612, 9.345, 10.724], [3.94, 5.146, 5.236], [1.858, 6.798, 5.645], [5.107, 6.498, 9.781], [4.308, 0.776, 5.934], [5.812, 5.752, 11.044], [4.721, 0.822, 17.857], [6.03, 9.64, 8.908], [7.02, 7.79, 5.851], [2.184, 2.537, 14.642], [8.555, 8.526, 12.136], [7.302, 1.797, 8.32], [9.781, 8.693, 9.792], [4.41, 7.724, 5.49], [0.564, 7.515, 6.322], [5.562, 7.628, 13.68], [9.622, 7.086, 5.694], [4.414, 2.258, 5.186], [1.948, 1.845, 11.668], [9.121, 0.336, 11.288], [1.221, 1.483, 8.807], [6.127, 2.892, 8.361], [3.434, 6.524, 5.972], [4.943, 4.422, 11.412], [3.928, 3.719, 7.308], [5.436, 10.142, 5.577], [4.317, 1.161, 7.526], [8.194, 6.815, 6.445], [3.628, 3.622, 5.719], [8.135, 2.38, 7.036], [4.7, 8.945, 13.262], [0.884, 2.815, 6.304], [3.536, 6.479, 7.581], [10.228, 1.654, 9.3], [1.424, 10.497, 6.383], [8.848, 4.271, 8.549], [2.868, 0.084, 5.646], [5.616, 8.594, 6.141], [9.318, 3.562, 11.01], [0.703, 9.109, 6.064], [2.728, 7.701, 9.795], [1.891, 8.649, 18.827], [7.23, 9.128, 9.941], [10.112, 3.799, 6.215], [3.962, 2.694, 9.737], [3.55, 6.496, 9.186], [1.507, 2.741, 7.82], [4.878, 10.103, 9.895], [5.07, 7.032, 15.117], [3.265, 3.424, 15.58], [2.919, 5.105, 9.797], [2.803, 3.017, 17.065], [8.791, 5.239, 15.254], [10.093, 0.643, 22.285], [8.346, 10.027, 21.998], [10.114, 0.769, 15.65], [6.594, 9.705, 23.81], [8.344, 7.303, 21.806], [8.341, 2.054, 21.799], [1.19, 1.806, 16.402], [7.433, 5.911, 17.168], [5.627, 3.274, 18.505], [4.842, 8.558, 23.387], [1.688, 5.971, 17.664], [7.6, 8.842, 16.649], [1.342, 8.559, 23.391], [1.342, 4.781, 22.001], [0.912, 6.428, 13.482], [4.842, 10.028, 21.996], [8.342, 3.305, 23.385], [7.09, 7.616, 19.027], [8.343, 4.778, 21.998], [3.078, 6.008, 20.156], [8.198, 5.909, 19.299], [3.094, 2.012, 23.754], [3.097, 7.264, 23.763], [1.387, 0.975, 18.185], [6.593, 5.892, 22.289], [3.092, 0.663, 20.034], [3.032, 10.079, 17.99], [7.112, 7.999, 13.963], [4.84, 4.78, 21.999], [6.589, 7.264, 23.758], [6.592, 2.013, 23.752], [2.487, 0.153, 16.08], [8.544, 9.823, 14.103], [4.839, 7.305, 21.803], [4.243, 8.551, 17.208], [4.84, 2.054, 21.798], [10.089, 2.011, 23.757], [1.342, 10.029, 21.998], [3.092, 0.643, 22.284], [1.339, 7.307, 21.808], [8.98, 3.28, 13.946], [6.205, 7.628, 17.351], [8.344, 8.557, 23.389], [1.524, 2.248, 19.734], [3.091, 9.705, 23.811], [1.339, 2.056, 21.801], [4.841, 3.305, 23.384], [10.094, 9.704, 23.814], [10.09, 7.262, 23.767], [1.444, 6.974, 19.639], [10.092, 5.895, 22.292], [3.348, 6.716, 16.257], [1.341, 3.307, 23.387], [6.594, 0.642, 22.283], [3.091, 5.895, 22.291], [8.158, 0.063, 16.06], [7.859, 1.345, 17.661], [10.14, 1.311, 20.121], [8.37, 3.885, 19.23], [8.349, 2.014, 19.603], [4.663, 4.931, 19.411], [4.795, 1.766, 19.654], [6.592, 4.453, 23.812], [6.423, 5.429, 20.19], [9.65, 5.635, 17.48], [10.091, 6.263, 20.066], [3.386, 3.295, 19.843], [10.092, 4.452, 23.814], [6.14, 2.312, 16.762], [3.09, 4.453, 23.814], [2.671, 0.768, 12.617], [0.356, 1.944, 12.012], [0.155, 10.49, 13.439], [2.154, 7.712, 15.062], [0.502, 4.281, 13.653], [1.508, 7.585, 13.835], [2.524, 3.372, 11.761], [4.176, 0.365, 14.575], [8.598, 5.597, 16.557], [0.437, 3.811, 16.182], [6.62, 1.065, 20.169], [4.696, 6.002, 17.742], [6.374, 0.693, 15.481], [0.675, 3.775, 18.78], [8.362, 3.9, 14.948], [1.484, 8.709, 13.018], [4.71, 2.735, 15.32], [7.441, 3.382, 15.794], [8.041, 8.778, 13.389], [3.293, 9.282, 11.179]]}, "structure_after_r2SCAN": {"cell_angstrom": [10.5, 10.5, 29.0], "elements": "O Si O O O O Si O O O Si O O Si O O Si Si Si O O Si O O O Si Si O Si O O O Si O O Si Si O O Si O Si O Si O O O O Si Si O O Si O O Si O O Si O O O O O O O Si O O O Si O O O Hf O O O O O Hf O O Hf O O Hf O O O Hf O O O Hf O O O Hf O Hf O O O O O O O O O O O Hf O O Hf Hf Hf O O Hf O O Hf Hf Hf Hf Hf Hf Hf O O O Hf Hf Hf O O O O O O Hf O O O La O La B O La B O O O O O B O O O B La", "tags": "01001000101100110111010010110011010010011000100000010010000101110110111111221222111211221221211221211122211212222211212222212122211111112111121211111111111111111111", "positions_angstrom": [[7.891, 5.193, 6.324], [9.314, 1.86, 10.621], [6.822, 0.282, 8.054], [1.609, 0.13, 8.005], [2.002, 1.259, 10.225], [0.536, 1.276, 5.883], [8.693, 3.921, 6.988], [8.406, 7.182, 8.026], [2.812, 5.256, 14.842], [0.491, 7.145, 7.918], [8.682, 4.794, 10.048], [7.864, 1.903, 9.826], [2.058, 3.404, 5.374], [9.74, 7.282, 8.964], [9.683, 6.087, 10.091], [5.639, 6.649, 12.373], [4.563, 2.6, 8.263], [-0.086, 5.204, 17.043], [3.534, 3.945, 10.644], [7.247, 5.284, 10.616], [5.439, 8.671, 7.757], [8.567, 9.308, 10.749], [3.94, 5.146, 5.236], [1.858, 6.798, 5.645], [5.053, 6.482, 9.778], [4.308, 0.776, 5.934], [5.752, 5.739, 11.038], [4.071, 1.148, 17.448], [6.03, 9.64, 8.908], [7.02, 7.79, 5.851], [1.467, 2.95, 14.275], [8.381, 8.506, 12.159], [7.302, 1.797, 8.32], [9.754, 8.67, 9.817], [4.41, 7.724, 5.49], [0.564, 7.515, 6.322], [5.278, 7.779, 13.462], [9.622, 7.086, 5.694], [4.414, 2.258, 5.186], [1.798, 1.916, 11.72], [9.036, 0.3, 11.277], [1.221, 1.483, 8.807], [6.127, 2.892, 8.361], [3.434, 6.524, 5.972], [4.852, 4.435, 11.416], [3.928, 3.719, 7.308], [5.436, 10.142, 5.577], [4.317, 1.161, 7.526], [8.194, 6.815, 6.445], [3.628, 3.622, 5.719], [8.135, 2.38, 7.036], [4.29, 8.945, 12.929], [0.884, 2.815, 6.304], [3.536, 6.479, 7.581], [10.213, 1.614, 9.279], [1.424, 10.497, 6.383], [8.848, 4.271, 8.549], [2.868, 0.084, 5.646], [5.616, 8.594, 6.141], [9.29, 3.574, 10.964], [0.703, 9.109, 6.064], [2.653, 7.662, 9.76], [1.266, 9.028, 18.457], [7.212, 9.082, 9.913], [10.112, 3.799, 6.215], [3.947, 2.685, 9.732], [3.509, 6.476, 9.179], [1.507, 2.741, 7.82], [4.869, 10.139, 9.863], [4.685, 7.326, 14.923], [2.73, 3.661, 15.096], [2.866, 5.078, 9.739], [2.282, 3.415, 16.63], [8.047, 5.865, 14.941], [9.429, 1.02, 21.909], [7.681, 10.404, 21.622], [9.524, 1.375, 15.377], [5.929, 10.082, 23.433], [7.68, 7.68, 21.43], [7.677, 2.431, 21.422], [0.532, 2.446, 16.15], [6.779, 6.398, 16.938], [4.96, 3.647, 18.094], [4.178, 8.935, 23.011], [1.062, 6.347, 17.292], [6.903, 9.368, 16.508], [0.678, 8.936, 23.014], [0.678, 5.158, 21.624], [0.668, 6.541, 13.168], [4.178, 10.405, 21.619], [7.678, 3.682, 23.008], [6.416, 8.035, 18.823], [7.679, 5.156, 21.622], [2.408, 6.364, 19.794], [7.543, 6.324, 19.003], [2.43, 2.389, 23.378], [2.433, 7.64, 23.387], [0.756, 1.362, 17.82], [5.928, 6.269, 21.913], [2.425, 1.054, 19.661], [2.321, 10.492, 17.594], [6.68, 8.474, 13.843], [4.176, 5.157, 21.623], [5.925, 7.641, 23.381], [5.928, 2.39, 23.376], [1.772, 0.542, 15.679], [8.551, 9.77, 14.177], [4.175, 7.682, 21.427], [3.617, 9.039, 16.686], [4.176, 2.431, 21.422], [9.425, 2.388, 23.381], [0.678, 10.406, 21.621], [2.428, 1.02, 21.907], [0.675, 7.684, 21.432], [8.155, 3.979, 13.52], [5.559, 8.094, 17.132], [7.68, 8.934, 23.013], [0.87, 2.604, 19.371], [2.427, 10.082, 23.434], [0.675, 2.433, 21.424], [4.177, 3.682, 23.008], [9.43, 10.081, 23.437], [9.426, 7.639, 23.39], [0.809, 7.355, 19.266], [9.428, 6.272, 21.916], [2.846, 6.962, 15.837], [0.677, 3.684, 23.01], [5.93, 1.018, 21.906], [2.427, 6.272, 21.915], [7.698, 0.457, 15.761], [7.258, 1.814, 17.281], [9.476, 1.695, 19.737], [7.748, 4.298, 18.902], [7.69, 2.426, 19.235], [4.006, 5.288, 19.061], [4.145, 2.128, 19.23], [5.928, 4.83, 23.436], [5.76, 5.78, 19.828], [8.999, 6.081, 17.15], [9.481, 6.605, 19.705], [2.711, 3.659, 19.453], [9.428, 4.829, 23.438], [5.574, 2.73, 16.32], [2.426, 4.83, 23.438], [2.494, 0.849, 12.694], [0.182, 1.93, 11.96], [0.223, 10.543, 13.684], [1.67, 8.117, 14.687], [-0.156, 4.497, 13.145], [1.155, 7.762, 13.401], [2.391, 3.421, 11.692], [3.91, 0.177, 14.598], [7.915, 6.113, 16.259], [-0.186, 4.391, 15.663], [5.958, 1.453, 19.783], [4.009, 6.49, 17.486], [6.043, 1.139, 15.014], [0.022, 3.965, 18.111], [7.588, 4.564, 14.556], [1.131, 8.804, 12.504], [4.078, 2.791, 14.89], [6.662, 4.018, 15.411], [7.872, 8.896, 13.367], [3.035, 9.456, 10.905]]}, "run_times": ["melt and quench of 2 cells with the learned potential PET-MAD, 64 runs (164 atoms): 2,577 to 6,967 s each on 4 vCPUs (AMD EPYC, Intel Xeon).", "r²SCAN relaxation, 128 runs (164 atoms): 108 to 1,309 s each on 16 vCPUs (AMD EPYC, Intel Xeon).", "HSE06 single point, 4 runs (164 atoms): 462 to 639 s each on 16 vCPUs (AMD EPYC)."]}